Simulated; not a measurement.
{"formula": "Rb3Tl3GeI8", "space_group": "R-3m", "property": "orbital make-up of the electronic states", "method": {"name": "r²SCAN+rVV10, with Löwdin's projections of the states", "program": "our DFT code", "known_error": "In our tests on 61 crystals, our DFT code and VASP agreed within 0.05 eV on a centre and 1 point on a share nine times in ten, but another choice of orbitals often changes a share by 10 to 60% of itself, and typically moves a centre by 0.1 eV, or by 0.3 for an early metal's d and 0.7 for a metal's p."}, "notes": ["Our DFT code projects the states on free atoms' orbitals, made orthogonal by Löwdin's method, and our own script averages over energy, so counts and shares are approximate.", "A shell's centre is the mean energy of the middle 80% of its filled states, over all its element's atoms, and its marks are the means around their 10% and 90% points. Its count includes its share of the bonds, so a formally empty shell has one too.", "Energies are from the valence-band top, and states are counted down to −17 eV. A shell may have gaps between its marks, so its centre is a mean and needn't be a level. Weight in a distant band can pull a mark far out, and the centre too.", "The shares of the highest filled and the lowest empty state are means over any states that are degenerate with them. Those within 0.3 eV can differ, since a flatter band nearby can outweigh that state.", "The rest of the states lies in shells that aren't named, such as most elements' outer s, or in no orbital, as between the atoms. Most metals' empty p shells aren't projected on, so their neighbours' counts and shares take in part of that weight.", "These states are calculated without spin–orbit coupling, which would split I 5p, Rb 4p and Tl 6p.", "The remaining notes are on the crystal's structure and ground state.", "Without spin–orbit coupling, the gap in r²SCAN+rVV10 of a halide of Tl or Pb is typically about 10% too narrow.", "With spin–orbit coupling a gap in r²SCAN+rVV10 is usually too narrow, so it needn't be nearer the real one than the gap without."], "values": {"filled_shells": {"Rb 4p": {"electrons_per_atom": 6.0, "centre_eV": -10.01, "lower_mark_eV": -10.1, "upper_mark_eV": -9.9}, "Tl 6s": {"electrons_per_atom": 2.0, "centre_eV": -3.73, "lower_mark_eV": -4.5, "upper_mark_eV": -0.2}, "Tl 6p": {"electrons_per_atom": 0.9, "centre_eV": null, "lower_mark_eV": null, "upper_mark_eV": -1.0}, "Ge 4s": {"electrons_per_atom": 2.0, "centre_eV": -6.08, "lower_mark_eV": -8.4, "upper_mark_eV": -0.1}, "Ge 4p": {"electrons_per_atom": 1.8, "centre_eV": null, "lower_mark_eV": null, "upper_mark_eV": -1.8}, "I 5p": {"electrons_per_atom": 5.4, "centre_eV": -1.18, "lower_mark_eV": -2.6, "upper_mark_eV": -0.3}}, "shares_within_0.3_eV_of_the_valence_band_top_percent": {"I 5p": 77, "Tl 6s": 14, "Ge 4s": 6, "the rest": 2}, "shares_within_0.3_eV_of_the_conduction_band_bottom_percent": {"Ge 4p": 39, "Tl 6p": 33, "I 5p": 11, "the rest": 17}, "shares_of_the_highest_filled_state_percent": {"I 5p": 79, "Ge 4s": 19, "Tl 6s": 1, "the rest": 1}, "shares_of_the_lowest_empty_state_percent": {"Ge 4p": 37, "Tl 6p": 34, "I 5p": 8, "the rest": 21}}, "structure": {"cell": {"a": 10.142, "c": 23.671}, "sites": [["Rb", "9d", 0.5, 0, 0.5], ["Tl", "9e", 0.5, 0, 0], ["Ge", "3b", 0, 0, 0.5], ["I", "6c", 0, 0, 0.2538], ["I", "18h", 0.142, 0.858, 0.5744]], "relaxed_in": "r²SCAN+rVV10", "starting_structure": "a calculated one from the Alexandria database"}, "ground_state": {"method": "r²SCAN+rVV10", "program": "our DFT code", "energy_above_hull_meV_per_atom": 47, "magnetic_order": "none"}, "notes_on_the_results": {"notes": ["Part of Tl 6p lies far down, among the s bands, which pull its lower mark down to −11.5 eV, and can pull its centre too, which comes out at −3.03 eV, so neither is given as a value.", "Part of Ge 4p lies far down, among the s bands, which pull its lower mark down to −9.5 eV, and can pull its centre too, which comes out at −2.88 eV, so neither is given as a value.", "The highest energy at which Rb 4p holds most of the states is −9.76 eV, and the next band begins 2.80 eV above that."]}, "run_times": {"this_property": ["Our DFT code, r²SCAN+rVV10 single point with density of states (15 atoms, 3×3×3 k-mesh, 7×7×7 k-mesh for the density of states): 55 s on 16 vCPUs (Intel Xeon)."]}}